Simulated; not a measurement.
{"formula": "As2S5", "space_group": "C2/c", "property": "quasiparticle band gap", "method": {"name": "G₀W₀ from r²SCAN, without phonons or spin–orbit coupling, but for the values that name the coupling", "program": "dft", "known_error": "In our tests on 44 semiconductors without heavy atoms, none an oxide, G₀W₀ from r²SCAN missed the measured band gap by 0.15 eV on average, and was more often too wide."}, "notes": ["For the gap with spin–orbit coupling, each band edge is moved as the coupling moves it in r²SCAN.", "The DFT code gives the quasiparticle levels, and our own scripts extrapolate them in plane waves and k-points and interpolate them onto a denser mesh of k-points.", "Coordinates of k are in the reciprocal axes of the conventional cell."], "structure": {"cell": {"a": 14.224, "b": 8.616, "c": 6.201, "beta": 112.05}, "sites": [["As", "8f", 0.1263, 0.0888, 0.2716], ["S", "4e", 0, 0.9137, 0.25], ["S", "8f", 0.0399, 0.4197, 0.4195], ["S", "8f", 0.223, 0.077, 0.665]], "relaxed_in": "r²SCAN+rVV10", "starting_structure": "a calculated one from the Open Quantum Materials Database"}, "values": {"band_gap_eV": 2.41, "gap_type": "indirect", "valence_top_at": "zone-boundary point k = (0.5, 0.5, 0)", "conduction_bottom_at": "zone-boundary point k = (1, 0, 0)", "least_direct_gap_eV": 2.5, "least_direct_gap_at": "zone-boundary point k = (0.5, 0.5, 0)", "numerical_error_eV": 0.07, "quasiparticle_weight_at_valence_top": 0.73, "quasiparticle_weight_at_conduction_bottom": 0.76, "gap_between_the_same_states_in_r²SCAN_eV": 1.58, "gap_between_the_same_states_with_bare_exchange_eV": 7.6, "band_gap_with_spin_orbit_eV": 2.4, "least_direct_gap_with_spin_orbit_eV": 2.5}, "measured": ["Measured on As2S5 (amorphous): optical gap 2.2 eV (optical absorption edge)."], "ground_state": {"method": "r²SCAN+rVV10", "program": "dft", "energy_above_hull_meV_per_atom": 67, "band_gap_eV": 1.56, "magnetic_order": "none"}, "notes_on_the_results": {"notes": ["G₀W₀ starts from r²SCAN without rVV10, whose gap on this structure is 1.58 eV.", "On 16 k-points, with the screening and the empty bands cut off at 100 eV, G₀W₀'s gap is an unconverged 2.39 eV. Extrapolating the mesh, from 9 and 16 points, changes that by −0.05 eV. Extrapolating the basis, by runs with harder PAW files and cutoffs of up to 260 eV on a coarser mesh, and by a remainder that is fitted to higher cutoffs in small cells, changes it by +0.07 eV. An edge lies between the mesh's points, where the correction is interpolated. The numerical error is about ±0.07 eV, mostly from the basis.", "Spin–orbit coupling changes r²SCAN's gap by under 0.02 eV."]}, "run_times": {"this_property": ["G₀W₀@r²SCAN quasiparticle energies with their ground state, 4 runs (14 atoms): from 12 s (2 k-points, 860 bands, 100 eV screening cutoff) to 45 s (2 k-points, 1,755 bands, 165 eV screening cutoff) on 4 vCPUs (AMD EPYC), summing to 1.7 min.", "G₀W₀@r²SCAN quasiparticle energies with their ground state, 2 runs (14 atoms): 21 s (16 k-points, 860 bands, 100 eV screening cutoff) and 46 s (2 k-points, 3,413 bands, 260 eV screening cutoff) on 16 vCPUs (AMD EPYC).", "r²SCAN+rVV10 single point with band energies, 2 runs (14 atoms, 30 k-points): 6 s (bands at 2 k-points) and 7 s (bands at 7 k-points) on 4 vCPUs (AMD EPYC).", "r²SCAN single point (14 atoms, 30 k-points): 8 s on 4 vCPUs (AMD EPYC).", "r²SCAN single point (14 atoms, 126 k-points): 7 s on 16 vCPUs (AMD EPYC).", "r²SCAN single point with band energies, 2 runs (14 atoms, 30 k-points): 7 s (bands at 41 k-points) and 9 s (bands at 77 k-points) on 16 vCPUs (AMD EPYC).", "r²SCAN+SOC single point with band energies (14 atoms, 30 k-points, with a search for the band edges over many further k-points): 18 s on 16 vCPUs (AMD EPYC).", "r²SCAN single point with band energies (14 atoms, 30 k-points, bands at 1 k-point): 6 s on 4 vCPUs (AMD EPYC).", "Together these used 37 vCPU-minutes."]}}